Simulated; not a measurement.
{"formula": "Zn3BeS4", "space_group": "I-42m", "property": "point defect", "of": {"defect": "Be on Zn's site", "site": ["Zn", "4d", 0, 0.5, 0.25]}, "method": {"name": "HSE06 supercell at one k-point, with the atoms held where r²SCAN left them after a search in PBEsol, and corrected for its size", "program": "VASP 6.6.1, with our DFT code for the band gap and the permittivities, and pydefect 0.10.1 for the correction", "known_error": "This sort of defect wasn't checked systematically, but donors' levels deeper than 0.1 eV were 0.3 eV from measured ones on average, and anion vacancies' 0.5 eV."}, "notes": ["An electron that might trap itself beside it wasn't sought. Only the nearest neighbours are listed, so longer bonds may be left out.", "The remaining notes are on the crystal's structure and ground state.", "The gap in r²SCAN is typically 20 to 30% too narrow, by our tests."], "caution": "Some of these results are doubtful; see the notes after them.", "values": {"host_band_gap_eV": 4.0, "stable_charges": [0], "transition_levels": []}, "structure": {"cell": {"a": 5.262, "c": 10.485}, "sites": [["Zn", "2a", 0, 0, 0], ["Zn", "4d", 0, 0.5, 0.25], ["Be", "2b", 0, 0, 0.5], ["S", "8i", 0.2329, 0.2329, 0.382]], "relaxed_in": "r²SCAN", "starting_structure": "a calculated one from the Alexandria database"}, "ground_state": {"method": "r²SCAN", "program": "our DFT code", "energy_above_hull_meV_per_atom": 12, "magnetic_order": "none"}, "notes_on_the_results": {"notes": ["Charges from +2 to −2 were calculated, in a supercell of 48 atoms whose images lie 9.8 Å apart. There, at one mean-value k-point, away from Γ, VASP relaxed 15 defect structures with PBEsol, and then, with r²SCAN, the best at each charge that the defect held. A relaxation stops, often at its first step in the second functional, once it is predicted to gain under 4 meV more in the first or 8 meV in the second, and that gain is counted. One that runs out of steps may have up to 50 meV left. The size correction (after Kumagai and Oba) uses a static permittivity of 8.2 to 8.3 by axis. Of two sites it is on the one that is lowest at a charge of 0, by 0.10 eV in PBEsol. Its other charges were started only there, and on another site its levels may differ.", "VASP then ran HSE06 on two of the defect's structures and on the perfect cell, with the atoms held. Those are the states that were stable in r²SCAN or might become so, and the hybrid hasn't tested any other charge. The valence-band top is the perfect cell's highest level, moved by r²SCAN's step from its k-point to the true top, and the gap of 4.0 eV is HSE06's by our DFT code.", "The defect is neutral at every Fermi level, with no level found in the gap. No positive state was found to be stable in the gap. No negative state was found to be stable in the gap (though the crossing (0/−2) lies only 0.27 eV inside the conduction band).", "Counting from the valence-band top, the study from r²SCAN's energies, in the same gap, has no level in the gap.", "At a charge of 0, it has 4 S at 2.16 Å, where Zn had 4 S at 2.32 Å.", "HSE06 often makes so wide a gap too narrow, by a few tenths of an eV or, in the widest, by over 2 eV, so levels may lie further from one edge or both than is given, and one just inside the true gap may be missed."]}, "run_times": {"this_property": ["Our DFT code, r²SCAN single point (8 atoms, 75 k-points): 5 s on 4 vCPUs (AMD EPYC).", "Our DFT code, HSE06 single point with band energies (8 atoms, 32 k-points, bands at 1 k-point): 16 s on 16 vCPUs (AMD EPYC).", "Our DFT code, r²SCAN single point with band energies (8 atoms, 147 k-points, bands at 4 k-points): 6 s on 4 vCPUs (AMD EPYC).", "Our DFT code, r²SCAN DFPT Γ-point phonons, permittivity and Born charges with their ground state (8 atoms, 75 k-points, further k-points of its own for the field's response): 39 s on 4 vCPUs (AMD EPYC).", "pydefect, finite-size charge corrections, 16 runs: 1 to 3 s each on 4 vCPUs (AMD EPYC), summing to 37 s.", "Its runs, timed or not, include those on the perfect crystal, and the semilocal search for the defect's structures."]}}